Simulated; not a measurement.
{"formula": "CaGaAlSe4", "space_group": "P4/nbm", "property": "Seebeck coefficient against doping and temperature", "of": {"carriers": "holes"}, "method": {"name": "Boltzmann equation at a constant relaxation time, on r²SCAN's bands with spin–orbit coupling and without rVV10", "program": "The DFT code and BoltzTraP2 26.3.1", "known_error": "In our only tests with gaps over 1 eV in r²SCAN, on three oxides and TiCoSb, whose gaps reach 2.2 eV, it fell short of all 14 measured coefficients, typically by a third."}, "notes": ["BoltzTraP2 interpolated the bands from 189 k-points that symmetry leaves distinct, and misses further points near the edges by about 1 meV.", "Each mass is that of one parabolic band with as many holes and the same conductivity or Seebeck coefficient.", "The values without an axis are for grains of all orientations side by side.", "While one sign of carrier conducts, the coefficient depends on how the relaxation time changes with energy, and not on its length. The second set of values has scattering in proportion to the density of states, which in doped crystals missed measurements by more, nearly always falling short, and sometimes had the wrong sign.", "The highest power factor is sought among the dopings of 10¹⁷ to 10²¹ per cm³ that give the coefficient the carriers' own sign, and leave the Fermi level within 0.5 eV of the gap.", "Doping only moves the Fermi level in the static crystal's bands, which is crude at 10²¹ per cm³. Phonon drag and polarons are left out, and whether the crystal can be so doped or so heated isn't calculated.", "The remaining notes are on the crystal's structure and ground state.", "The gap in r²SCAN+rVV10 is typically 20 to 30% too narrow, by our tests."], "structure": {"origin_choice": 2, "cell": {"a": 7.474, "c": 6.202}, "sites": [["Ca", "2a", 0.25, 0.25, 0], ["Ga", "2c", 0.75, 0.25, 0], ["Al", "2d", 0.75, 0.25, 0.5], ["Se", "8m", 0.0757, 0.9243, 0.249]], "relaxed_in": "r²SCAN+rVV10", "starting_structure": "a calculated one, made by putting other elements into a structure from the Materials Project or the Crystallography Open Database and relaxing it with the learned potential PET-OMat"}, "values": {"net_doping_per_cm3": [1e+18, 1e+19, 1e+20, 1e+21], "seebeck_coefficient_microvolt_per_K": {"300 K": [591, 393, 204, 59], "600 K": [679, 480, 285, 109], "900 K": [728, 530, 333, 147]}, "seebeck_coefficient_with_scattering_by_density_of_states_microvolt_per_K": {"300 K": [530, 333, 148, 34], "600 K": [623, 425, 231, 70], "900 K": [676, 478, 282, 102]}, "seebeck_coefficient_by_axis_microvolt_per_K": {"a": {"300 K": [588, 391, 201, 52], "600 K": [672, 474, 278, 102], "900 K": [722, 523, 326, 142]}, "c": {"300 K": [602, 404, 217, 80], "600 K": [701, 503, 308, 129], "900 K": [747, 549, 352, 161]}}, "conductivity_over_relaxation_time_1e18_per_ohm_m_s": {"300 K": [0.036, 0.35, 3.4, 25], "600 K": [0.028, 0.28, 2.8, 22], "900 K": [0.023, 0.23, 2.3, 19]}, "conductivity_over_relaxation_time_by_axis_1e18_per_ohm_m_s": {"a": {"300 K": [0.043, 0.43, 4.1, 28], "600 K": [0.033, 0.33, 3.2, 24], "900 K": [0.026, 0.26, 2.6, 21]}, "c": {"300 K": [0.02, 0.2, 2.0, 18], "600 K": [0.019, 0.19, 1.9, 17], "900 K": [0.017, 0.17, 1.7, 16]}}, "fermi_level_below_the_valence_band_top_eV": {"300 K": [-0.11, -0.05, 0.01, 0.14], "600 K": [-0.29, -0.17, -0.05, 0.12], "900 K": [-0.49, -0.31, -0.13, 0.09]}, "conductivity_mass_in_electron_masses": {"300 K": [0.79, 0.79, 0.82, 1.1], "600 K": [1.0, 1.0, 1.0, 1.3], "900 K": [1.2, 1.2, 1.2, 1.5]}, "seebeck_mass_in_electron_masses": {"300 K": [2.1, 2.1, 2.1, 2.0], "600 K": [2.1, 2.1, 2.1, 2.0], "900 K": [2.0, 2.0, 2.0, 2.0]}, "highest_power_factor_over_relaxation_time_1e10_W_per_m_K2_s": {"300 K": 15, "600 K": 31, "900 K": 43}, "doping_at_that_power_factor_per_cm3": {"300 K": 2e+20, "600 K": 4e+20, "900 K": 7e+20}, "seebeck_coefficient_at_that_power_factor_microvolt_per_K": {"300 K": 151, "600 K": 169, "900 K": 173}, "gap_of_these_bands_eV": 2.72}, "ground_state": {"method": "r²SCAN+rVV10", "program": "dft", "energy_above_hull_meV_per_atom": 13, "magnetic_order": "none"}, "notes_on_the_results": {"notes": ["The bands have a gap of 2.72 eV, against a gap of 2.75 eV without spin–orbit coupling.", "Within 0.3 eV of their top, the valence bands have maxima at a point near k = (0.23, 0.23, 0) (4 valleys), at Γ (one valley, 0.11 eV lower), at M (one valley, 0.14 eV lower) and at Γ (one valley, 0.23 eV lower). Here k is in the reciprocal axes of the conventional cell. Valleys with a barrier of under 15 meV between them count as one."]}, "run_times": {"this_property": ["r²SCAN single point, 2 runs (14 atoms): 9 s (36 k-points) and 16 s (108 k-points) on 4 vCPUs (AMD EPYC).", "r²SCAN single point with band energies, 3 runs (14 atoms, 36 k-points): from 14 s (bands at 13 k-points) to 20 s (bands at 36 k-points) on 4 vCPUs (AMD EPYC), summing to 53 s.", "r²SCAN+SOC single point with band energies, 3 runs (14 atoms, 36 k-points): from 17 s (bands at 20 k-points) to 80 s (bands at 98 k-points) on 16 vCPUs (AMD EPYC), summing to 2.6 min.", "BoltzTraP2, band interpolation and Boltzmann transport (14 atoms, 12 bands, 189 irreducible k-points): 4 s on 4 vCPUs (AMD EPYC).", "BoltzTraP2, band interpolation and search for valleys (14 atoms, 12 bands, 189 irreducible k-points): 2 s on 4 vCPUs (AMD EPYC).", "Together these used 48 vCPU-minutes."]}}